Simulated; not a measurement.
{"formula": "GdHCl2", "space_group": "P6_3/mmc", "property": "one free layer's structure and bands, and the energy to peel it off the crystal", "method": {"name": "r²SCAN+rVV10, with HSE06 for the gap that is marked so", "program": "dft", "known_error": "Layers with moments or a Hubbard U are all but untested against measurement, and in our tests of r²SCAN+rVV10 on others its exfoliation energies lay within the wide scatter of measurements for three crystals and 35% under the one measurement for a fourth, the gaps of 11 monolayers were on average a fifth narrower than tunnelling spectra give on a substrate (which itself narrows them), and the ionisation energies of three dichalcogenides were within 0.15 eV of the usual values on a substrate, so that with the narrow gaps their affinities came out 0.4 to 0.6 eV too large, while wide-gap BN's ionisation energy was 1.5 eV too small. Those tests were all without HSE06."}, "notes": ["The gap is called direct or indirect in the zone of the layer's magnetic cell.", "X lies along the layer's a, and Y along its b.", "The layer's values leave out spin–orbit coupling.", "The free layer keeps the order of spins that it has within the crystal, and no other was tried.", "The shortest contact between the crystal's layers is Cl–Cl.", "The layer was relaxed with about 14 Å of vacuum between its images, keeping its symmetry, and wasn't tested for distortions or unstable vibrations. Its cell is converged to about 0.3% by its stress, with any steps made between relaxations in fixed cells.", "The space group and the ground state are the bulk crystal's, as are the sizes of the errors in the later notes, though their warnings about the method hold for the layer too.", "The remaining notes are on the crystal's structure and ground state.", "The gap of a halide in r²SCAN+rVV10 is typically 25 to 35% too narrow, by our tests.", "r²SCAN+rVV10 can choose the wrong magnetic order, or give one to a crystal that really has none."], "caution": "Some of these results are doubtful; see the notes after them.", "structure": {"free_layer": {"layer_group_in_its_standard_setting": "p-6m2", "cell": {"a": 3.782, "b": 6.551, "gamma": 90.0}, "columns": ["element", "x", "y", "height_Å", "moment_within_its_sphere_μB"], "atoms": [["Gd", 0.0, 0.0, 0.0, -6.83], ["Gd", 0.5, 0.5, 0.0, 6.83], ["H", 0.0, 0.3332, 0.0, -0.01], ["H", 0.5, 0.8332, 0.0, 0.01], ["Cl", 0.0, 0.6667, -1.762, -0.01], ["Cl", 0.5, 0.1667, -1.762, 0.01], ["Cl", 0.0, 0.6667, 1.762, -0.01], ["Cl", 0.5, 0.1667, 1.762, 0.01]], "relaxed_in": "r²SCAN+rVV10"}, "bulk_crystal": {"cell": {"a": 3.782, "c": 12.927}, "sites": [["Gd", "2b", 0, 0, 0.25], ["H", "2c", "1/3", "2/3", 0.25], ["Cl", "4f", "1/3", "2/3", 0.6139]], "relaxed_in": "r²SCAN+rVV10", "starting_structure": "a calculated one from the Open Quantum Materials Database"}}, "values": {"exfoliation_energy_meV_per_Å2": 12.9, "exfoliation_energy_meV_per_atom": 40, "layer_band_gap_eV": 3.94, "layer_gap_is_direct": null, "layer_least_direct_gap_eV": 4.0, "layer_least_direct_gap_at": "a point 0.5 of the way from Γ to Y", "layer_band_gap_hse06_eV": 5.65, "layer_ionisation_energy_eV": 7.69, "layer_electron_affinity_eV": 3.75, "layer_magnetic_order": "antiferromagnetic", "layer_thickness_between_outermost_nuclei_Å": 3.52, "layer_strain_when_freed_percent": 0.0, "layer_spacing_in_the_crystal_Å": 6.46, "shortest_contact_between_layers_Å": 3.67}, "ground_state": {"method": "r²SCAN+rVV10", "program": "dft", "energy_above_hull_meV_per_atom": 0, "magnetic_order": "antiferromagnetic"}, "notes_on_the_results": {"notes": ["The layer's gap comes out indirect, with its valence top at a point 0.5 of the way from Γ to Y and its conduction bottom at X, but by under 0.1 eV, too little for the method to settle.", "In HSE06, by the DFT code, at the same positions and without spin–orbit coupling, the layer's gap is 5.65 eV. The crystal's gap in HSE06 is 5.34 eV.", "The cell given is the layer's magnetic one, with 2 times the area of its chemical cell."]}, "run_times": {"this_property": ["r²SCAN+rVV10 single point, 2 runs (16 atoms, 72 k-points, spin-polarised): 18 to 37 s each on 4 vCPUs (Intel Xeon).", "r²SCAN+rVV10 single point, 5 runs (spin-polarised): from 9 s (8 atoms, 24 k-points, cell with vacuum) to 37 s (16 atoms, 72 k-points) on 4 vCPUs, summing to 99 s.", "r²SCAN+rVV10 relaxation in a fixed cell (8 atoms, 24 k-points, spin-polarised, cell with vacuum, 3 steps): 12 s on 4 vCPUs (AMD EPYC).", "r²SCAN+rVV10 relaxation in a fixed cell (16 atoms, 72 k-points, spin-polarised, 2 steps): 3 s on one H100 GPU.", "r²SCAN+rVV10 single point with band energies, 2 runs (8 atoms, 24 k-points, spin-polarised, cell with vacuum): 15 s (bands at 58 k-points) and 17 s (bands at 57 k-points) on 16 vCPUs (AMD EPYC).", "r²SCAN+rVV10 single point with band energies (8 atoms, 24 k-points, bands at 10 k-points, spin-polarised, cell with vacuum): 16 s on 4 vCPUs (AMD EPYC).", "HSE06 single point with band energies, 2 runs (spin-polarised): 20 s (16 atoms, 20 k-points, bands at 1 k-point) and 46 s (8 atoms, 18 k-points, bands at 4 k-points) on 16 vCPUs.", "Together these used 38 vCPU-minutes and 3 s of an H100."]}}